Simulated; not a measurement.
{"formula": "VP4O12", "space_group": "C2/m", "property": "effective masses", "method": {"name": "r²SCAN+U without spin–orbit coupling or phonons, as the bare bands' conductivity masses, averaged over each edge's carriers at 300 K", "program": "The DFT code and BoltzTraP2 26.3.1"}, "notes": ["A carrier's mass is the harmonic mean over directions.", "The distance to the next band is the least at one k-point, among the states within 0.1 eV of the edge.", "A density-of-states mass is that of one band with both spins which would hold as many carriers.", "The moments are held in their order, which a real crystal may have lost at 300 K. Another order, even of nearly the same energy, can halve or double a heavy mass.", "Values are capped at 50 mₑ. A heavier mass is only rough, and the interpolation's noise can make it far too light.", "These masses can depend strongly on the U, and with the same U two codes differed by a quarter in one of our tests. Real carriers in such a crystal may hop as small polarons, which are left out.", "Coordinates of k are in the reciprocal axes of the conventional cell.", "The remaining notes are on the crystal's structure and ground state.", "r²SCAN+U can choose the wrong magnetic order, or give one to a crystal that really has none.", "A U can give moments to a compound with one d electron that really has none, as it does the metal SrVO₃, and VO₂, whose ions really pair."], "caution": "Some of these results are doubtful; see the notes after them.", "structure": {"cell": {"a": 16.829, "b": 12.643, "c": 5.172, "beta": 102.7}, "sites": [["V", "4e", 0.25, 0.25, 0], ["P", "8j", 0.0801, 0.2274, 0.1718], ["P", "8j", 0.195, 0.381, 0.4666], ["O", "4g", 0, 0.2821, 0], ["O", "4i", 0.3266, 0, 0.6128], ["O", "8j", 0.0685, 0.1312, 0.3089], ["O", "8j", 0.1093, 0.3276, 0.368], ["O", "8j", 0.1415, 0.2286, 0.9886], ["O", "8j", 0.2216, 0.374, 0.7619], ["O", "8j", 0.2462, 0.1602, 0.6895]], "relaxed_in": "r²SCAN+U (U = 1 eV on V)", "starting_structure": "a calculated one from the Materials Project"}, "values": {"electron_mass_mₑ": 43, "electron_masses_by_direction_mₑ": {"along c": 16, "normal to the bc plane": "over 50", "along b": "over 50"}, "electron_density_of_states_mass_mₑ": 15, "effective_density_of_conduction_states_at_300_K_per_cm3": 1.4e+21, "conduction_bottom_at": "zone-boundary point k = (0, 0, 0.5)", "distance_to_the_next_conduction_band_of_its_spin_eV": 0.0, "distance_to_the_conduction_bottom_of_the_other_spin_eV": 0.81, "hole_mass_mₑ": 6.6, "hole_masses_by_direction_mₑ": {"along c": 2.2, "normal to the bc plane": "over 50", "along b": "over 50"}, "hole_density_of_states_mass_mₑ": 8.0, "effective_density_of_valence_states_at_300_K_per_cm3": 5.6e+20, "valence_top_at": "zone-boundary point k = (0, 0, 0.5)", "distance_to_the_next_valence_band_of_its_spin_eV": 0.0, "distance_to_the_valence_top_of_the_other_spin_eV": 0.33}, "ground_state": {"method": "r²SCAN+U", "program": "dft", "energy_above_hull_meV_per_atom": 38, "magnetic_order": "ferromagnetic", "kind_of_order_is_decided_in_this_method": false}, "notes_on_the_results": {"notes": ["Electrons, whose edge lies at the zone-boundary point k = (0, 0, 0.5): 15.5 mₑ along c, 230 normal to the bc plane and 2400 along b, with a harmonic mean of 43.2. Their density-of-states mass, that of one band with both spins which would hold as many carriers as all their valleys do, is 14.6 mₑ. Two bands of one spin meet at the edge, to within 5 meV. The other spin's edge lies about 0.81 eV higher.", "Holes, whose edge lies at the zone-boundary point k = (0, 0, 0.5): 2.23 mₑ along c, 300 normal to the bc plane and 1000 along b, with a harmonic mean of 6.64. Their density-of-states mass, that of one band with both spins which would hold as many carriers as all their valleys do, is 7.97 mₑ. At the edge's own wavevector, the next band of its spin lies 0.01 eV lower. Among the states within 0.1 eV of the edge, that vertical distance falls to zero. The other spin's edge lies about 0.33 eV lower.", "HSE06 puts the conduction bottom at zone-boundary point k = (1, 0, −0.5), so the electrons' masses may differ from these.", "HSE06 puts the valence top at zone-boundary point k = (1, 0, 0), so the holes' masses may differ from these.", "The gap of these bands, 1.48 eV, is well under HSE06's, 2.96, but HSE06 can overstate the gaps of such compounds, so either may be the nearer.", "The remaining notes are on the crystal's structure and ground state.", "Another structure of this formula, one from the Materials Project in space group Pbcn, lies 19 meV per atom below the crystal.", "The magnetic order is undecided, since the lowest states are too close to rank with confidence.", "The gap depends on the order: in r²SCAN+U and on the same k-points, another state, with opposed spins and no net moment, has a gap that is 0.18 eV wider."], "on_the_method": {"known_error": "We have no test on magnets or on bands as narrow as its electrons' and holes', whose masses depend strongly on the functional and the U, and whose real carriers often hop as small polarons."}}, "run_times": {"this_property": ["r²SCAN+U single point with band energies, 5 runs (34 atoms, 96 k-points, spin-polarised): from 40 s (bands at 2 k-points) to 2.7 min (bands at 320 k-points) on 16 vCPUs (AMD EPYC), summing to 8.3 min.", "BoltzTraP2, band interpolation and Boltzmann transport (34 atoms, 10 bands, 177 irreducible k-points): 5 s on 4 vCPUs (AMD EPYC).", "Together these used 2.2 vCPU-hours."]}}